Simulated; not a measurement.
{"formula": "Ag3GeF8", "space_group": "C222", "property": "electric field gradients and quadrupole couplings", "method": {"name": "r²SCAN", "program": "dft", "known_error": "In our tests on 74 crystals, none a known magnet or with a U, 83 quadrupole couplings lay typically 10% from the measured ones, but small ones can be far off, and in four salts with nearly degenerate d orbitals Fe's Mössbauer splittings were mostly 1.6 to 3 times too large."}, "notes": ["The gradients are for atoms at rest. Vzz is the tensor's principal value of largest size. A coupling is the size of eQVzz/h, for the isotope's tabulated quadrupole moment Q (Stone, IAEA, INDC(NDS)-0833, 2021). A site's number counts its element's sites in the structure's order.", "The gradients are those of the magnetic state, whose order, uneven filling of the orbitals or slight distortion can give a site a gradient or an asymmetry that the structure's symmetry forbids. Where it makes a site's atoms differ, the largest is given. An NQR line leaves out the hyperfine field of that order, which would split it.", "The remaining notes are on the crystal's structure and ground state.", "Without a U, r²SCAN can turn an insulating oxide or halide with moments into a metal.", "r²SCAN can give a metal moments that are too large, or that the real one lacks, and can choose the wrong order."], "caution": "Some of these results are doubtful; see the notes after them.", "values": {"sites": {"Ag1": {"Vzz_1e21_V_per_m2": 2.18, "asymmetry": 0.54}, "Ag2": {"Vzz_1e21_V_per_m2": 2.4, "asymmetry": 0.44}, "Ge": {"Vzz_1e21_V_per_m2": 4.61, "asymmetry": 0.18, "Vzz_axis": "along b (towards a neighbouring F)", "isotope": "73Ge", "quadrupole_coupling_size_MHz": 21.8, "highest_NQR_line_MHz": 3.63}, "F1": {"Vzz_1e21_V_per_m2": -11.1, "asymmetry": 0.52}, "F2": {"Vzz_1e21_V_per_m2": 10.7, "asymmetry": 0.87}, "F3": {"Vzz_1e21_V_per_m2": 12.8, "asymmetry": 0.04}}}, "structure": {"cell": {"a": 5.557, "b": 10.67, "c": 6.798}, "sites": [["Ag", "2a", 0, 0, 0], ["Ag", "4k", 0.25, 0.25, 0.7567], ["Ge", "2d", 0, 0, 0.5], ["F", "4g", 0, 0.202, 0], ["F", "4h", 0, 0.1726, 0.5], ["F", "8l", 0.2267, 0.0054, 0.6876]], "relaxed_in": "r²SCAN", "starting_structure": "a calculated one from the Alexandria database"}, "ground_state": {"method": "r²SCAN", "program": "dft", "energy_above_hull_meV_per_atom": 61, "magnetic_order": "ferromagnetic", "kind_of_order_is_decided_in_this_method": false}, "notes_on_the_results": {"notes": ["By Löwdin's projections, Ge's p orbital along the axis of Vzz holds 0.46 electrons, and the two across it 0.46 each on average. These counts move charge from anions to cations, so they compare only between sites with like neighbours, and to about 0.03 electron. In our tests an imbalance of under 0.2 electron followed the gradient poorly.", "At Ag1, Ag2, F1, F2 and F3, a coarser mesh of k-points may change the gradient by up to a quarter, or by 0.04 × 10²¹ V/m² where it is small.", "Where the asymmetry is near 1, Vzz's sign and axis say little.", "The remaining notes are on the crystal's structure and ground state.", "The magnetic order is undecided, since the lowest states are too close to rank with confidence.", "The ground state's Fermi level lies about 0.5 eV below a gap of about 1.8 eV, with 1 hole between them for every 12 atoms."]}, "run_times": {"this_property": ["r²SCAN single point with electric field gradients, 2 runs (12 atoms, spin-polarised): 63 s (480 k-points) and 88 s (960 k-points) on 16 vCPUs (AMD EPYC).", "r²SCAN single point (12 atoms, 480 k-points, spin-polarised): 50 s on 16 vCPUs (AMD EPYC).", "Together these used 54 vCPU-minutes."]}}